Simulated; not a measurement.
{"material": "GaN with Li on 16.7% of the cation sites and Ta on 16.7% of the cation sites, stress-free", "wanted": "its permittivity, stiffness and piezoelectric constants", "series": ["GaN with 8 Li on cation sites and 8 X on cation sites, in a cell of 48 formula units, stress-free: the element X changes", "GaN with n Li on cation sites and n Ta on cation sites, in a cell of 48 formula units, stress-free: the number n changes"], "method": "Plane-wave PAW DFT in our DFT code, at 0 K, in a neutral periodic cell of 48 formula units, Ga32Li8Ta8N48, with a smooth cutoff centred at 570 eV (510 in HSE06). Structures were searched with the learned potential PET-MAD, and relaxed on the forces of r²SCAN+rVV10. The cations are in one fixed quasi-random arrangement. The cell's a and c are relaxed, and it keeps its hexagonal shape. Values in r²SCAN, PBEsol, LDA and HSE06 are each relaxed again in that functional, on its own lattice. Gaps are between the last filled and the first empty level on four k-points that include Γ, after a search for lower electronic states. Optical permittivities and Born charges are by perturbation theory, on k-points that our DFT code refines. The ions' harmonic response, the stiffness and the Berry phases are by finite differences on a shifted 2×2×2 k-mesh, and in HSE06 on those four points.", "definitions": "Permittivities are relative and at fixed strain, stiffnesses are at fixed field, and piezoelectric constants are the proper ones. All are those of one domain, with no part from moving walls, hopping defects or a change of phase. Axis 3 is c, from a cation to the anion that it bonds along c, and the tensors are averaged about it. d33f = e33/C33 and e31f = e31 − e33·C13/C33 are a clamped film's, kt² = e33²/(e33² + ε₀·ε33·C33), and the sound speed is the longitudinal one at open circuit. The effective polar frequency is that at which one vibration with all the Born charges' strength would give the ions' part of the permittivity. The shifts are means along axis 3, for a field or a strain along it, and linearity is tested only there. Coordinations are Hoppe's effective ones.", "known_errors": ["Mean errors of r²SCAN+rVV10 against measurements at room temperature, with marks that were set beforehand: undoped wurtzites' stiffness, 5% on 15 values (mark 10%); undoped wurtzites' piezoelectric constants, 17% on 6 values (mark 20%); undoped wurtzites' static permittivity, 8% on 5 values (mark 15%); d33 in wurtzite alloys other than AlScN, 57% on 4 values (mark 30%), which misses; their gain in d33, 37% on 6 changes with doping (mark 50%); wurtzites' optical permittivity, 12% on 11 values (mark 10%) and 37% on 5 changes with doping (mark 50%), which misses.", "For GaN alone, the sizes were off by these amounts: static permittivity +0 to +1% (2 values); stiffness −2 to +5% (5 values); optical permittivity +1% (1 value).", "Most alloys' measured values are films' or resonators', and laboratories differ by up to about half, so that error may not all be the method's. Strained films, GaN's piezoelectric constants and hosts other than AlN, GaN and ZnO weren't checked against measurements.", "Against denser k-meshes, in three alloys, the semilocal permittivities, stiffnesses and e33 moved by 0.2% at most, and the shears' e by under 2%.", "In 8 polar cells VASP, along our DFT code's patterns of shifts, differed on average by 12.6% in the ions' part of ε33, 1.2% in e33 and 0.3% in C33.", "In 12 nitride alloys, the standard deviation between two or three quasi-random arrangements was 0 to 8% in e33, 1 to 12% in d33f and 0 to 5% in ε33."], "doubts": ["Some of these results are doubtful; see the notes after them."], "phases": {"wurtzite": {"static_permittivity_33": {"r²SCAN+rVV10": 16.77, "r²SCAN": 16.65, "PBEsol": 17.98, "LDA": 17.93, "HSE06": 15.92}, "static_permittivity_11": {"r²SCAN+rVV10": 12.2, "r²SCAN": 12.22, "PBEsol": 13.24, "LDA": 13.09, "HSE06": 11.76}, "optical_permittivity_33": {"r²SCAN+rVV10": 6.64, "r²SCAN": 6.56, "PBEsol": 7.56, "LDA": 7.57, "HSE06": 5.88}, "optical_permittivity_11": {"r²SCAN+rVV10": 6.24, "r²SCAN": 6.18, "PBEsol": 7.03, "LDA": 7.04, "HSE06": 5.61}, "e33_C_per_m2": {"r²SCAN+rVV10": 1.13, "r²SCAN": 0.84, "PBEsol": 1.07, "LDA": 1.47, "HSE06": 0.81}, "e31_C_per_m2": {"r²SCAN+rVV10": -0.39, "r²SCAN": -0.35, "PBEsol": -0.39, "LDA": -0.41, "HSE06": -0.34}, "e15_C_per_m2": {"r²SCAN+rVV10": -0.23, "r²SCAN": -0.18, "PBEsol": -0.22, "LDA": -0.27, "HSE06": -0.18}, "d33_pm_per_V": {"r²SCAN+rVV10": 8.9, "r²SCAN": 6.7, "PBEsol": 9.3, "LDA": 12.4, "HSE06": 6.9}, "d31_pm_per_V": {"r²SCAN+rVV10": -3.2, "r²SCAN": -2.5, "PBEsol": -3.3, "LDA": -4.1, "HSE06": -2.5}, "d15_pm_per_V": {"r²SCAN+rVV10": -3.2, "r²SCAN": -2.5, "PBEsol": -3.3, "LDA": -3.9, "HSE06": -2.4}, "d33f_pm_per_V": {"r²SCAN+rVV10": 6.05, "r²SCAN": 4.53, "PBEsol": 6.18, "LDA": 8.42, "HSE06": 4.62}, "e31f_C_per_m2": {"r²SCAN+rVV10": -0.9, "r²SCAN": -0.72, "PBEsol": -0.88, "LDA": -1.13, "HSE06": -0.71}, "thickness_coupling_kt2_percent": {"r²SCAN+rVV10": 4.4, "r²SCAN": 2.5, "PBEsol": 4.0, "LDA": 7.2, "HSE06": 2.6}, "C33_GPa": {"r²SCAN+rVV10": 187, "r²SCAN": 185, "PBEsol": 174, "LDA": 174, "HSE06": 176}, "C11_GPa": {"r²SCAN+rVV10": 249, "r²SCAN": 247, "PBEsol": 233, "LDA": 247, "HSE06": 249}, "C12_GPa": {"r²SCAN+rVV10": 113, "r²SCAN": 108, "PBEsol": 106, "LDA": 115, "HSE06": 107}, "C13_GPa": {"r²SCAN+rVV10": 85, "r²SCAN": 81, "PBEsol": 81, "LDA": 86, "HSE06": 79}, "C44_GPa": {"r²SCAN+rVV10": 73, "r²SCAN": 73, "PBEsol": 67, "LDA": 70, "HSE06": 76}, "sound_speed_along_c_km_per_s": {"r²SCAN+rVV10": 5.49, "r²SCAN": 5.44, "PBEsol": 5.29, "LDA": 5.31, "HSE06": 5.31}, "gap_eV": {"r²SCAN+rVV10": 0.67, "r²SCAN": 0.68, "PBEsol": 0.47, "LDA": 0.42, "HSE06": 1.48}, "lattice_constants_A": {"r²SCAN+rVV10": [3.257, 5.117], "r²SCAN": [3.265, 5.142], "PBEsol": [3.261, 5.127], "LDA": [3.231, 5.068], "HSE06": [3.268, 5.136]}, "what_explains_them_in_r²SCAN+rVV10": {"c_over_a": 1.571, "mean_u": 0.3887, "least_and_most_buckling_of_a_column_A": [0.28, 0.68], "volume_per_cation_site_A3": 23.51, "density_g_per_cm3": 6.484, "by_element": {"Ga": {"coordination": 3.8, "bond_A": 1.938, "bader_charge_e": 1.65, "born_charge_11_33_e": [2.75, 2.9], "shift_against_N_pm_per_MV_per_cm": 0.38, "shift_against_N_pm_per_percent_of_strain": 0.97}, "Li": {"coordination": 3.7, "bond_A": 2.031, "bader_charge_e": 0.88, "born_charge_11_33_e": [0.97, 1.01], "shift_against_N_pm_per_MV_per_cm": 0.47, "shift_against_N_pm_per_percent_of_strain": 0.55}, "Ta": {"coordination": 3.9, "bond_A": 1.949, "bader_charge_e": 2.5, "born_charge_11_33_e": [4.04, 4.83], "shift_against_N_pm_per_MV_per_cm": 0.57, "shift_against_N_pm_per_percent_of_strain": 0.96}, "N": {"coordination": 3.8, "bond_A": 1.959, "bader_charge_e": -1.66, "born_charge_11_33_e": [-2.67, -2.91]}}, "largest_shear_stress_that_the_held_shape_leaves_GPa": 0.5, "effective_polar_frequency_11_33_per_cm": [485, 402], "ions'_part_of_the_permittivity_33": {"linear": 10.12, "between fields of ±1 MV/cm": 10.13}, "with_the_ions_clamped": {"e33_C_per_m2": -0.74, "C33_GPa": 397}, "ions'_part_of_e33_C_per_m2": {"linear": 1.87, "between strains of ±0.5%": 1.88}}}}, "changes": {"from": "GaN, stress-free", "the wurtzite phase's static permittivity along c": {"r²SCAN+rVV10": 6.23, "r²SCAN": 6.02, "PBEsol": 6.79, "LDA": 7.23, "HSE06": 5.64, "methods_agree_on_the_sign": "yes"}, "the wurtzite phase's e33, in C/m²": {"r²SCAN+rVV10": 0.34, "r²SCAN": 0.11, "PBEsol": 0.32, "LDA": 0.66, "HSE06": 0.04, "methods_agree_on_the_sign": "yes"}, "the wurtzite phase's d33 with its plane clamped, in pm/V": {"r²SCAN+rVV10": 4.09, "r²SCAN": 2.71, "PBEsol": 4.22, "LDA": 6.44, "HSE06": 2.7, "methods_agree_on_the_sign": "yes"}, "the wurtzite phase's thickness coupling kt², in %": {"r²SCAN+rVV10": 2.8, "r²SCAN": 1.1, "PBEsol": 2.5, "LDA": 5.5, "HSE06": 1.0, "methods_agree_on_the_sign": "yes"}, "the wurtzite phase's C33, in GPa": {"r²SCAN+rVV10": -217, "r²SCAN": -214, "PBEsol": -208, "LDA": -235, "HSE06": -225, "methods_agree_on_the_sign": "yes"}}, "r²SCAN+rVV10_structure_of_the_wurtzite_phase": {"cell_A": [[9.772, 0.0, 0.0], [0.0, 11.283, 0.0], [0.0, 0.0, 10.235]], "fractional_positions": {"Ga": "0.9907 0.0013 0.0002; 0.1697 0.2368 0.0083; 0.0107 0.1634 0.2541; 0.9930 0.0033 0.5092; 0.1700 0.2437 0.5064; 0.0049 0.1678 0.7528; 0.1693 0.4097 0.7459; 0.9936 0.6740 0.2604; 0.1674 0.9353 0.2551; 0.0028 0.4962 0.5128; 0.9887 0.6674 0.7446; 0.1745 0.9335 0.7494; 0.3350 0.1688 0.2525; 0.4991 0.3959 0.2557; 0.4963 0.2395 0.5294; 0.3340 0.4973 0.0035; 0.5125 0.7600 0.9802; 0.5014 0.9340 0.2526; 0.5116 0.7669 0.5164; 0.4929 0.9182 0.7575; 0.8315 0.2347 0.9992; 0.6536 0.1615 0.2517; 0.6648 0.9983 0.5029; 0.8326 0.2391 0.5057; 0.6779 0.1547 0.7502; 0.8278 0.4107 0.7457; 0.6565 0.4967 0.9863; 0.8298 0.9279 0.2506; 0.6673 0.5001 0.5129; 0.8297 0.7592 0.5076; 0.6682 0.6669 0.7572; 0.8331 0.9191 0.7660", "Li": "0.1732 0.4064 0.2520; 0.3435 0.0024 0.0024; 0.3437 0.0065 0.4972; 0.3227 0.1515 0.7387; 0.5008 0.4297 0.7401; 0.3397 0.6681 0.7491; 0.6677 0.9920 0.0016; 0.8228 0.7579 0.9989", "Ta": "0.9985 0.4969 0.9936; 0.1567 0.7599 0.9950; 0.1686 0.7563 0.5108; 0.4942 0.2484 0.9245; 0.3357 0.6690 0.2250; 0.3304 0.4971 0.4951; 0.8392 0.4103 0.2508; 0.6717 0.6654 0.2425", "N": "0.9987 0.0016 0.1930; 0.1661 0.2440 0.1926; 0.9993 0.1661 0.4424; 0.1628 0.4203 0.4463; 0.9993 0.0036 0.6953; 0.1566 0.2537 0.6904; 0.0010 0.1693 0.9437; 0.1676 0.4181 0.9453; 0.9916 0.5094 0.1859; 0.1540 0.7549 0.1920; 0.0010 0.6651 0.4497; 0.1436 0.9079 0.4410; 0.9972 0.4985 0.7021; 0.1523 0.7540 0.6957; 0.0029 0.6580 0.9371; 0.1603 0.9165 0.9413; 0.3323 0.0015 0.2044; 0.5015 0.2471 0.1777; 0.3375 0.1854 0.4420; 0.5075 0.4155 0.4475; 0.3357 0.9838 0.6818; 0.5105 0.2470 0.7212; 0.3279 0.1712 0.9416; 0.4910 0.4226 0.9439; 0.3507 0.5032 0.2018; 0.5064 0.7526 0.1971; 0.3306 0.6701 0.4263; 0.5130 0.9114 0.4360; 0.3182 0.5011 0.6751; 0.5105 0.7466 0.6945; 0.3281 0.6706 0.9888; 0.4994 0.9131 0.9413; 0.6683 0.0036 0.1989; 0.8347 0.2485 0.1945; 0.6634 0.1693 0.4472; 0.8374 0.4151 0.4402; 0.6706 0.9953 0.6907; 0.8360 0.2483 0.6927; 0.6720 0.1664 0.9405; 0.8303 0.4123 0.9468; 0.6713 0.4911 0.1946; 0.8320 0.7526 0.2056; 0.6736 0.6622 0.4332; 0.8348 0.9181 0.4427; 0.6799 0.5056 0.6940; 0.8311 0.7523 0.6937; 0.6631 0.6577 0.9516; 0.8435 0.9154 0.9461"}}, "notes_on_the_results": {"doubts": ["In PBEsol and LDA the wurtzite phase's gap is under 0.6 eV, where a functional's error in the gap can weigh heavily on the responses.", "The methods disagree widely on the wurtzite phase's d33 with its plane clamped, in pm/V: from 4.53 to 8.42."]}, "run_times": ["one phase's search with PET-MAD, and its r²SCAN+rVV10 relaxations in our DFT code, 2 runs (96 atoms): 254 to 691 s each on 8 vCPUs (Intel Xeon).", "r²SCAN+rVV10 relaxations and responses to fields and strains, for 1 phase, in our DFT code (96 atoms): 4,880 s on 16 vCPUs (AMD EPYC).", "the phases relaxed again in r²SCAN, in our DFT code, with steps from PET-MAD (96 atoms): 234 s on 8 vCPUs (Intel Xeon).", "r²SCAN relaxations and responses to fields and strains, for 1 phase, in our DFT code (96 atoms): 4,365 s on 16 vCPUs (Intel Xeon).", "the phases relaxed again in PBEsol, in our DFT code, with steps from PET-MAD (96 atoms): 92 s on 8 vCPUs (AMD EPYC).", "PBEsol relaxations and responses to fields and strains, for 1 phase, in our DFT code (96 atoms): 4,097 s on 16 vCPUs (Intel Xeon).", "the phases relaxed again in LDA, in our DFT code, with steps from PET-MAD (96 atoms): 69 s on 8 vCPUs (AMD EPYC).", "LDA relaxations and responses to fields and strains, for 1 phase, in our DFT code (96 atoms): 2,046 s on 16 vCPUs (Intel Xeon).", "HSE06 relaxations and responses to fields and strains, for 1 phase, in our DFT code (96 atoms): 14,547 s on 16 vCPUs (Intel Xeon)."]}